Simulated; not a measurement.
{"formula": "YAg2Zn10", "space_group": "Fmmm", "property": "electric field gradients and quadrupole couplings", "method": {"name": "r²SCAN", "program": "dft", "known_error": "In our tests on 74 crystals, 83 quadrupole couplings of various elements lay typically 10% from the measured ones, and within 25% four times in five, though small ones can be far off."}, "notes": ["The gradients are for atoms at rest. Vzz is the tensor's principal value of largest size. A coupling is the size of eQVzz/h, for the isotope's tabulated quadrupole moment Q (Stone, IAEA, INDC(NDS)-0833, 2021). A site's number counts its element's sites in the structure's order."], "caution": "Some of these results are doubtful; see the notes after them.", "structure": {"cell": {"a": 5.298, "b": 12.381, "c": 12.635}, "sites": [["Y", "4a", 0, 0, 0], ["Ag", "8d", 0.25, 0, 0.25], ["Zn", "8e", 0.25, 0.25, 0], ["Zn", "16m", 0, 0.1095, 0.3949], ["Zn", "16m", 0, 0.1804, 0.1747]], "relaxed_in": "r²SCAN", "starting_structure": "a calculated one from the Alexandria database"}, "values": {"sites": {"Y": {"Vzz_1e21_V_per_m2": 1.76, "asymmetry": 0.78}, "Ag": {"Vzz_1e21_V_per_m2": 4.9, "asymmetry": 0.47}, "Zn1": {"Vzz_1e21_V_per_m2": -2.29, "asymmetry": 0.02, "Vzz_axis": "along b", "isotope": "67Zn", "quadrupole_coupling_size_MHz": 6.75, "highest_NQR_line_MHz": 2.03}, "Zn2": {"Vzz_1e21_V_per_m2": 2.11, "asymmetry": 0.86, "Vzz_axis": "at 84° to its shortest bond (to Zn)", "isotope": "67Zn", "quadrupole_coupling_size_MHz": 6.22, "highest_NQR_line_MHz": 1.68}, "Zn3": {"Vzz_1e21_V_per_m2": 3.48, "asymmetry": 0.6, "Vzz_axis": "along a", "isotope": "67Zn", "quadrupole_coupling_size_MHz": 10.3, "highest_NQR_line_MHz": 2.9}}}, "ground_state": {"method": "r²SCAN", "program": "dft", "energy_above_hull_meV_per_atom": 61, "magnetic_order": "none"}, "notes_on_the_results": {"notes": ["At Y and Ag, a coarser mesh of k-points may change the gradient by up to a quarter, or by 0.04 × 10²¹ V/m² where it is small.", "Where the asymmetry is near 1, Vzz's sign and axis say little."]}, "run_times": {"this_property": ["r²SCAN single point with electric field gradients, 2 runs (13 atoms): 13 s (500 k-points) and 32 s (900 k-points) on 16 vCPUs."]}}